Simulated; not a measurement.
{"formula": "Na2TeO4", "space_group": "Pbcn", "property": "relaxed structure and formation energy", "method": {"name": "r²SCAN", "program": "dft", "known_error": "On oxides and halides in our tests, it missed measured formation enthalpies by 0.07 eV per atom and volumes by 1% on average. Its competing phases and elements may have used any of our builds. Put on one zero, their energies agreed within 0.13 meV per atom in nine of ten, but about one magnetic run in fifty ended in another state."}, "notes": ["A learned potential took the relaxation's first steps, and DFT finished it. No distortion of lower symmetry was looked for, except any that an order of spins or orbitals brings, so the crystal may be unstable against one.", "The values with spin–orbit coupling rest on a further run, with no atom moved. All the others leave it out.", "The hull is built from a list of measured and predicted phases of these elements, in the same method. Most of those were relaxed by a learned potential and then loosely by DFT, which in a few left the potential's cell as it was.", "A label such as Na1 counts that element's sites, in the structure's order.", "The formation energy is relative to bcc Na, trigonal Te and O₂ molecules.", "The gap in r²SCAN is typically 20 to 30% too narrow, by our tests."], "structure": {"cell": {"a": 5.736, "b": 12.151, "c": 5.214}, "sites": [["Na", "4c", 0, 0.1415, 0.25], ["Na", "4c", 0, 0.7247, 0.25], ["Te", "4c", 0, 0.4282, 0.25], ["O", "8d", 0.1791, 0.4494, 0.5716], ["O", "8d", 0.2024, 0.3256, 0.1119]], "relaxed_in": "r²SCAN", "before_relaxation": {"source": "a measured one from the Crystallography Open Database", "space_group": "Pbcn", "cell": {"a": 5.798, "b": 12.24, "c": 5.214}, "sites": [["Na", "4c", 0, 0.1374, 0.25], ["Na", "4c", 0, 0.7297, 0.25], ["Te", "4c", 0, 0.4284, 0.25], ["O", "8d", 0.1754, 0.4491, 0.5707], ["O", "8d", 0.2023, 0.3268, 0.1144]]}}, "values": {"formation_energy_eV_per_atom": -1.555, "energy_above_hull_meV_per_atom": 0, "cohesive_energy_eV_per_atom": 3.81, "band_gap_eV": 2.78, "gap_is_direct": true, "least_direct_gap_eV": 2.78, "density_g_per_cm3": 4.34, "volume_Å3_per_atom": 12.98, "magnetic_order": "none", "formation_energy_with_spin_orbit_eV_per_atom": -1.545, "band_gap_with_spin_orbit_eV": 2.79, "least_direct_gap_with_spin_orbit_eV": 2.79, "dimensions_of_bonding": 3, "is_polar": false, "nearest_neighbours_Å": {"Te–O": 1.85, "Na–O": 2.22}, "neighbours": {"Na1": "6 O (2 at 2.34, 2 at 2.58 and 2 at 2.62 Å)", "Na2": "6 O (2 at 2.22, 2 at 2.30 and 2 at 2.53 Å) [NaO₆ octahedron, uneven bonds, angles 66 to 113°]", "Te": "6 O (2 at 1.85, 2 at 1.98 and 2 at 2.03 Å) [TeO₆ octahedron, angles 77 to 95°]", "O1": "2 Te at 1.98 and 2.03 Å (103° apart) and 2 Na at 2.34 and 2.53 Å", "O2": "1 Te at 1.85 Å and 4 Na (2 at 2.22 to 2.30 and 2 at 2.58 to 2.62 Å)"}, "shortest_distances_of_other_pairs_Å": {"Na–Na": 3.04}, "lowest_mixture_of_other_formulas": [{"formula": "Na2Te2O7", "space_group": "Imma", "share_of_atoms": 0.524, "formation_energy_eV_per_atom": -1.382, "structure_is_from": "the Materials Project"}, {"formula": "Na4TeO5", "space_group": "P-1", "share_of_atoms": 0.476, "formation_energy_eV_per_atom": -1.699, "structure_is_from": "the Materials Project"}], "energy_above_that_mixture_meV_per_atom": -22}, "measured": ["Measured at an unlisted temperature: a = 5.798 Å, b = 12.240 Å and c = 5.214 Å (Kratochvíl and Jenšovský, Acta Crystallographica B 33, 2596, 1977; COD 2106368). The relaxed volume is 1.8% smaller. In the measured cell, the relaxed fractional coordinates put every atom within 0.07 Å of its measured place.", "Measured: density 4.28 g/cm³ (orthorhombic, measured density).", "Measured on Na2TeO4 (phase not stated): formation enthalpy -1270.7 kJ/mol (298 K).", "Measured on Na2TeO4 (phase not stated): formation enthalpy -1309 kJ/mol.", "Measured: volume 13.22 Å³/atom (diffraction)."], "notes_on_the_results": {"notes": ["Through its 6 O, Na1 shares faces with 2 Na, edges with 2 Na and 1 Te, and corners with 4 Na (Na–O–Na 129°) and 6 Te. Through its 6 O, Na2 shares faces with 2 Na, edges with 2 Na and 3 Te, and corners with 4 Na (Na–O–Na 120°) and 2 Te. Through its 6 O, Te shares edges with 4 Na and 2 Te, and corners with 8 Na.", "Another structure of this formula, one built by analogy with a form of Li₂TeO₄, in space group P4_122, lies 4 meV per atom below the crystal, which counts as a tie, and its volume is about 5% larger.", "The relaxed crystal is itself among the listed phases, one from the Materials Project, and the Materials Project or the COD lists a sample in its space group.", "No moments survive from a start with parallel spins.", "The band gap is direct, at Γ."]}, "run_times": {"relaxation_and_ground_state": ["The learned potential PET-MAD, first guess at the structure, which DFT may not use (28 atoms): 18 s on 4 vCPUs (Intel Xeon).", "r²SCAN single point, 3 runs (28 atoms): from 21 s (24 k-points, spin-polarised) to 82 s (147 k-points) on 4 vCPUs, summing to 2.1 min.", "r²SCAN relaxation (28 atoms, 24 k-points, 6 steps): 30 s on 4 vCPUs (Intel Xeon 6975P-C).", "r²SCAN single point with band energies (28 atoms, 24 k-points, bands at 56 k-points): 36 s on 16 vCPUs (Intel Xeon).", "r²SCAN single point with band energies (28 atoms, 24 k-points, bands at 4 k-points): 16 s on 4 vCPUs (Intel Xeon 6975P-C).", "r²SCAN+SOC single point with band energies (28 atoms, 18 k-points, bands at 11 k-points): 19 s on 16 vCPUs (Intel Xeon).", "Together these used 27 vCPU-minutes."]}}